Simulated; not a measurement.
{"formula": "CaAsP", "space_group": "Cc", "property": "spin–orbit splittings at the band edges", "method": {"name": "r²SCAN with spin–orbit coupling", "program": "dft", "known_error": "In our tests on 11 semiconductors with no atom heavier than tellurium, r²SCAN's split-off energies were typically 5% under the measured ones (in Carrier and Wei, arXiv:cond-mat/0403409), while its gaps are usually too narrow, and its spin splittings have had only one test against measurement (Sakano et al., arXiv:1205.3005)."}, "notes": ["The bands, and so the gap, were made self-consistent with spin–orbit coupling, with no atom moved.", "Coordinates of k are in the reciprocal axes of the conventional cell."], "structure": {"cell": {"a": 5.522, "b": 9.566, "c": 5.722, "beta": 114.78}, "sites": [["Ca", "4a", 0, 0.1322, 0], ["As", "4a", 0.0945, 0.3928, 0.7265], ["P", "4a", 0.4071, 0.1086, 0.7756]], "relaxed_in": "r²SCAN", "starting_structure": "a calculated one from the Alexandria database"}, "values": {"r²SCAN_gap_without_the_coupling_eV": 0.69, "r²SCAN_gap_with_the_coupling_eV": 0.68, "valence_top_at": "near k = (0.52, 0.02, −0.17)", "conduction_bottom_at": "near k = (0.04, 1, 0.15)", "valence_spin_splitting_meV": 8, "conduction_spin_splitting_meV": 6}, "ground_state": {"method": "r²SCAN", "program": "dft", "energy_above_hull_meV_per_atom": 69, "magnetic_order": "none"}, "notes_on_the_results": {"notes": ["Without the coupling, neither edge is a threefold level that lies clear of the other bands, so no split-off energy is given.", "Spins at the valence edge: the band's two branches lie 7.7 meV apart. The edge is a valley away from the k-points at which time reversal makes them meet, so it has no linear coefficient. Of such points the band comes nearest to the edge at the zone-boundary point k = (0.5, 0.5, 0), 145 meV lower, near which its branches part by 2αk, with α of 0.16 eV Å roughly along [2 2 −3] and next to nothing across it.", "Spins at the conduction edge: the band's two branches lie 6.1 meV apart. The edge is a valley away from the k-points at which time reversal makes them meet, so it has no linear coefficient. Of such points the band comes nearest to the edge at the zone-boundary point k = (0, 1, 0), 16 meV higher, near which its branches part by 2αk, with α of 0.10 eV Å along [0 1 0], under 0.05 along [1 0 −2], and next to nothing at right angles to both.", "The remaining notes are on the crystal's structure and ground state.", "At its size, the gap in r²SCAN is typically 20 to 40% too narrow, by our tests, and can be under half the real one."]}, "run_times": {"this_property": ["r²SCAN+SOC single point with band energies (6 atoms, 5×5×5 k-mesh, with a search for the band edges over many further k-points): 19 s on 16 vCPUs (AMD EPYC)."]}}